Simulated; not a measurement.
{"formula": "BaMo3(BO3)4", "space_group": "C2", "property": "effective masses", "method": {"name": "r²SCAN+U without spin–orbit coupling or phonons, as the bare bands' conductivity masses, averaged over each edge's carriers at 300 K", "program": "The DFT code and BoltzTraP2 26.3.1"}, "notes": ["A carrier's mass is the harmonic mean over directions.", "The distance to the next band is the least at one k-point, among the states within 0.1 eV of the edge.", "The moments are held in their order, which a real crystal may have lost at 300 K. Another order, even of nearly the same energy, can halve or double a heavy mass.", "Values are capped at 50 mₑ. A heavier mass is only rough, and the interpolation's noise can make it far too light.", "These masses can depend strongly on the U, and with the same U two codes differed by a quarter in one of our tests. Real carriers in such a crystal may hop as small polarons, which are left out.", "The remaining notes are on the crystal's structure and ground state.", "The gap in r²SCAN+U may be too narrow, but a U on Mo or W can also open a gap in a crystal that is really a metal.", "r²SCAN+U can choose the wrong magnetic order, or give one to a crystal that really has none.", "With a U, an order of the d orbitals can distort a crystal far more than it really does."], "caution": "Some of these results are doubtful; see the notes after them.", "values": {"electron_mass_mₑ": 4.5, "electron_masses_by_direction_mₑ": {"along a": 2.5, "along b": 3.8, "normal to the ab plane": "over 50"}, "electron_density_of_states_mass_mₑ": 4.5, "effective_density_of_conduction_states_at_300_K_per_cm3": 2.4e+20, "distance_to_the_next_conduction_band_of_its_spin_eV": 1.14, "hole_mass_mₑ": 27, "hole_masses_by_direction_mₑ": {"at 4° from a": 16, "along b": 34, "at 4° from the normal to the ab plane": 47}, "hole_density_of_states_mass_mₑ": 17, "effective_density_of_valence_states_at_300_K_per_cm3": 1.8e+21, "distance_to_the_next_valence_band_of_its_spin_eV": 0.0}, "structure": {"cell": {"a": 7.881, "b": 9.833, "c": 6.368, "beta": 111.31}, "sites": [["Ba", "2a", 0, 0, 0], ["Mo", "2a", 0, 0.4409, 0], ["Mo", "4c", 0.2229, 0.7763, 0.5573], ["B", "2b", 0, 0.0587, 0.5], ["B", "2b", 0, 0.4984, 0.5], ["B", "4c", 0.2203, 0.7189, 0.0646], ["O", "2b", 0, 0.6378, 0.5], ["O", "2b", 0, 0.9166, 0.5], ["O", "4c", 0.0631, 0.4276, 0.354], ["O", "4c", 0.0894, 0.1226, 0.3826], ["O", "4c", 0.1797, 0.7887, 0.2196], ["O", "4c", 0.182, 0.5832, 0.0175], ["O", "4c", 0.1992, 0.2897, 0.07]], "relaxed_in": "r²SCAN+U (U = 2.7 eV on Mo)", "starting_structure": "a calculated one from the Alexandria database"}, "ground_state": {"method": "r²SCAN+U", "program": "dft", "energy_above_hull_meV_per_atom": 66, "magnetic_order": "antiferromagnetic"}, "notes_on_the_results": {"notes": ["Electrons: 2.48 mₑ along a, 3.78 along b and over 100000 normal to the ab plane, with a harmonic mean of 4.49. Their density-of-states mass, with all bands and valleys, is 4.52 mₑ. At the edge's own wavevector, the next band of its spin lies 1.15 eV higher. Among the states within 0.1 eV of the edge, that vertical distance falls to about 1.14 eV.", "The magnetic cell is twice as large as the crystal's primitive cell. That folds the bands, so the next band can be the same one, brought from another wavevector.", "The remaining notes are on the crystal's structure and ground state.", "The crystal's relaxation began in space group R32 with 20 atoms in the primitive cell, and didn't keep that symmetry.", "Against the structure on which the magnetic orders were first compared, the lowest one's relaxation shifts atoms by up to 0.11 Å.", "A U works against bonds between atoms of Mo or W, and favours moments in their place. In this crystal, atoms of Mo or W have moments, and their polyhedra share edges or faces. Not all such neighbours really bond. But if these do, their moments, their couplings and the gap may be false, and a form with shorter bonds may be more stable. An oxide may also seem much more stable than it is: of 36 with such moments, the U lowered the energy above the hull in 28, and by over 100 meV per atom in 11."], "on_the_method": {"known_error": "We have no test on magnets or on bands as narrow as its electrons' and holes', whose masses depend strongly on the functional and the U, and whose real carriers often hop as small polarons."}}, "run_times": {"this_property": ["r²SCAN+U single point with band energies, 5 runs (40 atoms, 96 k-points, spin-polarised): from 51 s (bands at 2 k-points) to 5.8 min (bands at 320 k-points) on 16 vCPUs (AMD EPYC), summing to 16 min.", "BoltzTraP2, band interpolation and Boltzmann transport (40 atoms, 14 bands, 157 irreducible k-points): 4 s on 4 vCPUs (AMD EPYC).", "Together these used 4.3 vCPU-hours."]}}